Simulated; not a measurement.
{"formula": "FeClO2", "space_group": "P2/c", "property": "effective masses", "method": {"name": "r²SCAN+U without spin–orbit coupling or phonons, as the bare bands' conductivity masses, averaged over each edge's carriers at 300 K", "program": "The DFT code and BoltzTraP2 26.3.1", "known_error": "We have no test on magnets, whose masses depend strongly on the functional and the U."}, "notes": ["A carrier's mass is the harmonic mean over directions.", "The distance to the next band is the least at one k-point, among the states within 0.1 eV of the edge.", "The moments are held in their order, which a real crystal may have lost at 300 K. Another order, even of nearly the same energy, can halve or double a heavy mass.", "These masses can depend strongly on the U, and with the same U two codes differed by a quarter in one of our tests. Real carriers in such a crystal may hop as small polarons, which are left out.", "The remaining notes are on the crystal's structure and ground state.", "The crystal's structure is within 0.1 Å of space group C2/m.", "In our tests on oxides, the gap in r²SCAN with a U missed measured ones by 0.5 eV on average, and was about as often too wide as too narrow.", "r²SCAN+U can choose the wrong magnetic order, or give one to a crystal that really has none."], "caution": "Some of these results are doubtful; see the notes after them.", "structure": {"cell": {"a": 6.263, "b": 3.199, "c": 5.477, "beta": 114.18}, "sites": [["Fe", "2e", 0, 0.2456, 0.25], ["Cl", "2f", 0.5, 0.7487, 0.25], ["O", "4g", 0.1645, 0.2535, 0.6642]], "relaxed_in": "r²SCAN+U (U = 2.5 eV on Fe)", "starting_structure": "a calculated one from the Alexandria database"}, "values": {"electron_mass_mₑ": 2.4, "electron_masses_by_direction_mₑ": {"at 5° from a": 1.1, "along b": 4.2, "at 5° from the normal to the ab plane": 12}, "electron_density_of_states_mass_mₑ": 3.4, "effective_density_of_conduction_states_at_300_K_per_cm3": 1.6e+20, "distance_to_the_next_conduction_band_of_its_spin_eV": 0.01, "hole_mass_mₑ": 1.2, "hole_masses_by_direction_mₑ": {"along b": 0.61, "at 3° from a": 1.9, "at 3° from the normal to the ab plane": 3.2}, "hole_density_of_states_mass_mₑ": 1.5, "effective_density_of_valence_states_at_300_K_per_cm3": 4.7e+19, "distance_to_the_next_valence_band_of_its_spin_eV": 0.13}, "ground_state": {"method": "r²SCAN+U", "program": "dft", "energy_above_hull_meV_per_atom": 222, "magnetic_order": "antiferromagnetic"}, "notes_on_the_results": {"notes": ["The gap of these bands, 1.00 eV, is well under HSE06's, 1.87, but HSE06 can overstate the gaps of such compounds, so either may be the nearer.", "The magnetic cell is twice as large as the crystal's primitive cell. That folds the bands, so the next band can be the same one, brought from another wavevector.", "The remaining notes are on the crystal's structure and ground state.", "The crystal's relaxation began in space group R-3m with 4 atoms in the primitive cell, and didn't keep that symmetry."]}, "run_times": {"this_property": ["r²SCAN+U single point with band energies, 5 runs (16 atoms, 216 k-points, spin-polarised): from 10 s (bands at 78 k-points) to 61 s (bands at 320 k-points) on 16 vCPUs, summing to 3.7 min.", "BoltzTraP2, band interpolation and Boltzmann transport (16 atoms, 14 bands, 592 irreducible k-points): 10 s on 4 vCPUs (AMD EPYC).", "Together these used 59 vCPU-minutes."]}}